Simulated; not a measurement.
{"formula": "Bi2NiCoO6", "space_group": "P2_1/c", "property": "relaxed structure and formation energy", "method": {"name": "r²SCAN", "program": "dft", "known_error": "On oxides and halides in our tests, it missed measured formation enthalpies by 0.07 eV per atom and volumes by 1% on average. Its competing phases and elements may have used any of our builds. Put on one zero, their energies agreed within 0.13 meV per atom in nine of ten, but about one magnetic run in fifty ended in another state."}, "notes": ["A learned potential took the relaxation's first steps, and DFT finished it. No distortion of lower symmetry was looked for, except any that an order of spins or orbitals brings, so the crystal may be unstable against one.", "The values with spin–orbit coupling rest on a further run, with no atom moved and the spins started along c. All the others leave it out. In our tests on four compounds of Pb, formation energies lay 0.12 eV per atom below measured enthalpies on average without the coupling, and 0.03 below with it.", "The hull is built from a list of measured and predicted phases of these elements, in the same method. Most of those were relaxed by a learned potential and then loosely by DFT, which in a few left the potential's cell as it was.", "In our tests the cohesive energies of 22 transition metals missed by 0.4 eV per atom on average, and a compound carries its elements' errors in proportion.", "Without spin–orbit coupling, which lowers free atoms of Tl, Pb, Bi and Po, the cohesive energy is too high.", "The states at the Fermi level are averaged over about 0.1 eV.", "A label such as O1 counts that element's sites, in the structure's order.", "Our list of phases has no other structure of this formula, so none was compared.", "Without a U, r²SCAN can turn an insulating oxide or halide with moments into a metal.", "r²SCAN can give a metal moments that are too large, or that the real one lacks, and can choose the wrong order."], "values": {"formation_energy_eV_per_atom": -1.198, "energy_above_hull_meV_per_atom": 50, "cohesive_energy_eV_per_atom": 4.3, "band_gap_eV": 0.0, "states_at_fermi_level_per_eV_per_atom": 0.38, "unenhanced_sommerfeld_coefficient_mJ_per_K2_per_mol_of_atoms": 0.89, "density_g_per_cm3": 9.37, "volume_Å3_per_atom": 11.2, "magnetic_order": "ferromagnetic", "kind_of_order_is_decided_in_this_method": true, "net_moment_μB_per_formula_unit": 1.25, "formation_energy_with_spin_orbit_eV_per_atom": -1.099, "band_gap_with_spin_orbit_eV": 0.0, "states_at_fermi_level_with_spin_orbit_per_eV_per_atom": 0.39, "dimensions_of_bonding": 3, "is_polar": false, "nearest_neighbours_Å": {"Co–O": 1.9, "Ni–O": 2.03, "Bi–O": 2.27}, "neighbours": {"Bi": "8 O at 2.27 to 2.67 Å [1 more O at 3.13 Å]", "Ni": "6 O (2 at 2.03 and 4 at 2.07 Å) [NiO₆ octahedron, angles 87 to 93°]", "Co": "6 O (2 at 1.90 and 4 at 1.92 Å) [CoO₆ octahedron]", "O1": "1 Co at 1.92 Å, 1 Ni at 2.07 Å (Co–O–Ni 150°) and 3 Bi (1 at 2.32, 1 at 2.54 and 1 at 2.63 Å)", "O2": "1 Co at 1.92 Å, 1 Ni at 2.07 Å (Co–O–Ni 149°) and 3 Bi (1 at 2.37, 1 at 2.53 and 1 at 2.67 Å)", "O3": "1 Co at 1.90 Å, 1 Ni at 2.03 Å and 2 Bi at 2.27 and 2.35 Å"}, "shortest_distances_of_other_pairs_Å": {"Bi–Ni": 3.09, "Bi–Co": 3.12, "Bi–Bi": 3.77, "Ni–Co": 3.79}, "lowest_mixture_of_other_formulas": [{"formula": "Ni2CoO4", "space_group": "Fd-3m", "share_of_atoms": 0.35, "formation_energy_eV_per_atom": -1.234, "structure_is_from": "the Materials Project"}, {"formula": "Bi4O7", "space_group": "P-1", "share_of_atoms": 0.275, "formation_energy_eV_per_atom": -1.197, "structure_is_from": "the Materials Project"}, {"formula": "Bi2O3", "space_group": "P2_1/c", "share_of_atoms": 0.25, "formation_energy_eV_per_atom": -1.284, "structure_is_from": "the Materials Project"}, {"formula": "Co2O3", "space_group": "R-3c", "share_of_atoms": 0.125, "formation_energy_eV_per_atom": -1.325, "structure_is_by_analogy": true}], "energy_above_that_mixture_meV_per_atom": 50}, "structure": {"cell": {"a": 5.3, "b": 5.573, "c": 9.237, "beta": 124.83}, "sites": [["Bi", "4e", 0.236, 0.059, 0.7462], ["Ni", "2a", 0, 0, 0], ["Co", "2d", 0.5, 0, 0.5], ["O", "4e", 0.1631, 0.188, 0.4603], ["O", "4e", 0.2629, 0.7137, 0.4513], ["O", "4e", 0.3518, 0.0313, 0.2585]], "relaxed_in": "r²SCAN", "before_relaxation": {"source": "a calculated one from the Alexandria database", "space_group": "P2_1/c", "cell": {"a": 5.35, "b": 5.671, "c": 9.289, "beta": 124.84}, "sites": [["Bi", "4e", 0.2349, 0.0643, 0.7473], ["Ni", "2a", 0, 0, 0], ["Co", "2d", 0.5, 0, 0.5], ["O", "4e", 0.1588, 0.1847, 0.4573], ["O", "4e", 0.266, 0.7107, 0.4493], ["O", "4e", 0.359, 0.0353, 0.2589]]}}, "notes_on_the_results": {"notes": ["Through its 8 O, Bi shares faces with 1 Ni and 1 Co, edges with 4 Bi, 2 Ni and 2 Co, and corners with 6 Bi, 1 Ni and 1 Co. Through its 6 O, Ni shares faces with 2 Bi, edges with 4 Bi, and corners with 2 Bi and 6 Co. Through its 6 O, Co shares faces with 2 Bi, edges with 4 Bi, and corners with 2 Bi and 6 Ni.", "The formation energy is relative to rhombohedral Bi, ferromagnetic fcc Ni, ferromagnetic fcc Co (lower in r²SCAN than its usual form) and O₂ molecules."]}, "run_times": {"relaxation_and_ground_state": ["The learned potential PET-OMat, first guess at the structure, which DFT may not use (20 atoms): 9 s on 4 vCPUs (AMD EPYC).", "r²SCAN single point, 2 runs (20 atoms): 9 s (120 k-points, light settings) and 19 s (48 k-points, spin-polarised) on 4 vCPUs (AMD EPYC).", "r²SCAN single point, 36 runs (spin-polarised): from 7 s (20 atoms, 96 k-points, light settings) to 4.0 min (40 atoms, 240 k-points) on 16 vCPUs, summing to 25 min.", "r²SCAN relaxation, 6 runs (spin-polarised): from 27 s (20 atoms, 180 k-points, 6 steps) to 2.4 min (20 atoms, 72 k-points, 10 steps) on 16 vCPUs, summing to 7.9 min.", "r²SCAN single point with band energies, 2 runs (20 atoms, 480 k-points, spin-polarised): 31 s (bands at 39 k-points) and 42 s (bands at 311 k-points) on 16 vCPUs (AMD EPYC).", "r²SCAN single point with density of states (20 atoms, 96 k-points, 768-point k-mesh for the density of states, spin-polarised): 25 s on 16 vCPUs (AMD EPYC).", "r²SCAN+SOC single point with density of states (20 atoms, 96 k-points, 768-point k-mesh for the density of states): 99 s on 16 vCPUs (AMD EPYC).", "Together these used 9.8 vCPU-hours."]}}